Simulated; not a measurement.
{"formula": "FePO4", "space_group": "P3_121", "property": "altermagnetism and spin splitting", "method": {"name": "r²SCAN+U (U = 2.5 eV on Fe)", "program": "dft", "known_error": "Its classing of a given order agreed with a second analysis for all 137 antiferromagnets in our tests, so it is as sure as the calculated order and structure."}, "notes": ["These values belong to the calculated collinear order, which may well not be the real one, and another order would have others.", "In the calculated order, spins are opposed in all of the Fe–Fe pairs at 4.55 Å and in none at 5.04 Å. The real crystal's pattern can be another.", "The remaining notes are on the crystal's structure and ground state.", "A real form can lie above another if it is made at high pressure or temperature. DFT can also misrank two forms, as r²SCAN puts rutile above anatase, and hcp Co above bcc.", "In our tests on oxides, the gap in r²SCAN with a U missed measured ones by 0.5 eV on average, and was about as often too wide as too narrow.", "r²SCAN+U can choose the wrong magnetic order, or give one to a crystal that really has none."], "caution": "The crystal's structure or ground state is in some doubt; see the notes after the results.", "values": {"is_altermagnet": false, "largest_spin_moment_within_a_sphere_μB": 3.86}, "measured": ["Measured on FePO4 (Pnma): ordered moment 4.15 μB (for Fe, at 2 K, by neutron diffraction, on a powder)."], "structure": {"cell": {"a": 5.044, "c": 11.308}, "sites": [["Fe", "3a", 0.4571, 0, "1/3"], ["P", "3b", 0.455, 0, "5/6"], ["O", "6c", 0.0969, 0.6799, 0.2708], ["O", "6c", 0.1444, 0.7348, 0.7931]], "relaxed_in": "r²SCAN+U (U = 2.5 eV on Fe)", "starting_structure": "a measured one from the Crystallography Open Database"}, "ground_state": {"method": "r²SCAN+U", "program": "dft", "energy_above_hull_meV_per_atom": 16, "magnetic_order": "antiferromagnetic"}, "notes_on_the_results": {"notes": ["It isn't an altermagnet, since a translation takes one spin's atoms to the other's, which makes the two spins' bands the same at every k-point. None of the orders that were searched is one.", "The remaining notes are on the crystal's structure and ground state.", "The crystal lies 16 meV per atom above another structure of this formula, one from the Materials Project in space group P-1."]}}